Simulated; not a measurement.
{"formula": "HfRhPdPt", "space_group": "Pmmm", "property": "orbital make-up of the electronic states", "method": {"name": "r²SCAN, with Löwdin's projections of the states", "program": "our DFT code", "known_error": "In our tests on 61 crystals, our DFT code and VASP agreed within 0.05 eV on a centre and 1 point on a share nine times in ten, but another choice of orbitals often changes a share by 10 to 60% of itself, and typically moves a centre by 0.1 eV, or by 0.3 for an early metal's d and 0.7 for a metal's p."}, "notes": ["Our DFT code projects the states on free atoms' orbitals, made orthogonal by Löwdin's method, and our own script averages over energy, so counts and shares are approximate.", "A shell's centre is the mean energy of the middle 80% of its filled states, over all its element's atoms, and its marks are the means around their 10% and 90% points. Its count includes its share of the bonds, so a formally empty shell has one too.", "Energies are from the Fermi level, and states are counted down to −12 eV, or −17 for Hf 5d. A shell may have gaps between its marks, so its centre is a mean and needn't be a level. Weight in a distant band can pull a mark far out, and the centre too.", "Densities of states are of both spins, and are converged to about 5%, except beside narrow peaks and in dips. Those at the Fermi level are averaged over about 0.1 eV, so beside a steep edge they take in its tail.", "The rest of the states lies in shells that aren't named, such as most elements' outer s, or in no orbital, as between the atoms. Most metals' empty p shells aren't projected on, so their neighbours' counts and shares take in part of that weight.", "These states are calculated without spin–orbit coupling, which would split Hf 5d and Pt 5d."], "structure": {"cell": {"a": 3.92, "b": 3.947, "c": 4.027}, "sites": [["Hf", "1a", 0, 0, 0], ["Rh", "1f", 0.5, 0.5, 0], ["Pd", "1g", 0, 0.5, 0.5], ["Pt", "1d", 0.5, 0, 0.5]], "relaxed_in": "r²SCAN", "starting_structure": "a calculated one from the Alexandria database"}, "values": {"filled_shells": {"Hf 5d": {"electrons_per_atom": 2.8, "centre_eV": -3.22, "lower_mark_eV": -5.5, "upper_mark_eV": -0.8}, "Rh 4d": {"electrons_per_atom": 8.3, "centre_eV": -2.34, "lower_mark_eV": -4.9, "upper_mark_eV": -0.6}, "Pd 4d": {"electrons_per_atom": 9.2, "centre_eV": -3.37, "lower_mark_eV": -5.2, "upper_mark_eV": -1.3}, "Pt 5d": {"electrons_per_atom": 8.9, "centre_eV": -3.54, "lower_mark_eV": -5.3, "upper_mark_eV": -1.2}}, "states_at_the_fermi_level_per_eV_per_atom": 0.82, "mean_states_per_eV_per_atom_in_ranges_from_the_fermi_level": {"−1.5 to 0 eV": 0.99, "−0.3 to 0 eV": 0.85, "0 to 0.3 eV": 0.51, "0 to 1.5 eV": 0.17}, "shares_at_the_fermi_level_percent": {"Rh 4d": 39, "Pd 4d": 24, "Pt 5d": 24, "Hf 5d": 6, "the rest": 8}, "states_at_the_fermi_level_per_eV_per_atom_of_its_element": {"Hf 5d": 0.19, "Rh 4d": 1.29, "Pd 4d": 0.79, "Pt 5d": 0.78}}, "ground_state": {"method": "r²SCAN", "program": "our DFT code", "energy_above_hull_meV_per_atom": 19, "magnetic_order": "none"}, "notes_on_the_results": {"notes": ["Within 1.5 eV of the Fermi level the density of states, per eV and atom and averaged over about 0.1 eV, is highest (1.39) at the lower end of that range. Within 1.5 eV of the Fermi level it is lowest (0.035) at +1.00 eV."]}, "run_times": {"this_property": ["Our DFT code, r²SCAN single point with density of states (4 atoms, 9×9×9 k-mesh, 4,624-point k-mesh for the density of states): 34 s on 4 vCPUs (AMD EPYC)."]}}